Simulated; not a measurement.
{"fragment": "ScCp2Cl", "formula": "ScC10H10Cl", "covered_by": "H*, 21 in the cell, or 10.3 a nm²", "abbreviations": {"Cp": "cyclopentadienyl, C5H5"}, "face": "Al₃Sc(111)", "about": "Part of a network of reactions for the thermal atomic layer deposition of Al3Sc on itself. The slab was cut from the crystal at rev-vdW-DF2's lattice (a = 4.094 Å), and is 7.3 Å thick, with its lowest 50% of atoms held and Al and Sc outermost. In rev-vdW-DF2 it had the lowest surface energy of 9 endings of 5 low-index faces that aren't polar, each in its smallest cell, at chemical potentials midway between those of the film's equilibria with its two neighbouring solids. In rev-vdW-DF2's tests of this slab with Cl, CO and an adatom, a finer k-mesh than the energies' moved an energy of adsorption by up to 0.03 eV (2.3%), a wider cell (where the site was the same) by 0.04 eV (2.8%), and more held layers by 0.11 eV (7.6%), where the percentages are of those energies' mean size.", "method": "Plane-wave PAW DFT in our DFT code. rev-vdW-DF2 made the structures and vibrations, from starts that learned potentials proposed, and r²SCAN+rVV10, optB88-vdW and RPBE are single points on those structures. optB88-vdW is close kin to rev-vdW-DF2, so their agreement shows little. RPBE has no dispersion, so it binds large fragments too weakly, to the slab and to each other. A star marks what is adsorbed. Energies are electronic, with no zero-point energy unless they say so. PET-MAD ran with D3 dispersion. The slab is Al84Sc28, with its lowest 56 atoms held, in a cell of 2.03 nm² by 27.5 Å, with a dipole correction. Its k-mesh is 2×2 shifted for structures and 2×2 shifted for energies, which are extrapolated from a Gaussian smearing of 0.2 eV. Each energy had a search for lower electronic states. rev-vdW-DF2's also tested for a magnet, and the other methods have spin only where it found one. In a bond or a structure the slab's atoms are marked (s) and the layer's (l), and z is from the slab's highest atom under the layer alone. Atoms count as bonded within 1.22 times the sum of their covalent radii plus 0.1 Å, and hollows of different stacking aren't told apart. Wavenumbers are with the slab held still, so by the reduced mass the stretch of a bond to one of its atoms is too low, by up to about half where that atom is much the lighter. The layer is held still too, so the stretch of a heavy atom's bond to one of its light atoms can be several times too low. The layer's copies are spectators, and whatever the equation names is added to them. Every structure has that same count, which stay whole on the slab but are arranged anew, and its energy is taken against the layer alone, as its own search arranged it, which needn't be the lowest way. What is added can squeeze the spectators into the rest of a small cell, which can cost more than on a wide face at this coverage. Only a metal atom that is added, bare or in a complex, may bond to spectators, and not if one of its ligands is their like. Any other bond to one counts as another species, and so as another step. Whether such a layer would form, or last at a process's temperature, isn't tested here.", "the_layer_alone_in_rev-vdW-DF2": {"copies_by_their_bonds": {"H to 2 Al and 1 Sc": 21}}, "known_errors": ["Against 9 binding energies of H, O and small molecules on Ru, Rh and Ir, derived from measurements, the mean absolute error was 0.33 eV (29% of the mean size) in rev-vdW-DF2, 0.49 (43%) in r²SCAN+rVV10, 0.33 (29%) in optB88-vdW and 0.29 (25%) in RPBE. In rev-vdW-DF2, all of them were too strong. RPBE's error is mostly that of NH₃ and two alkanes, which it binds too weakly or not at all. In rev-vdW-DF2, 7 differences between them of over 0.2 eV (0.61 on average) were 25% off, and 100% had the right sign. So rev-vdW-DF2 missed our pass mark (0.2 eV and 25%, with differences under 50% off and 85% right in sign). Trends between faces are barely tested. No measured case had a halogen, a precursor or a large ligand, or was on Mo or a compound.", "In all 26 whole reactions that were checked against tabulated enthalpies (of metal halides, carbonyls and RuO₄), all four methods put the way from the gaseous precursor to the film too far uphill, by a mean 1.6 to 1.9 eV a molecule (47% to 57% of the mean size). Their spread doesn't show this error, and how it's shared among the steps is unknown.", "That check is of clean faces. Among spectators only two values were checked, water's binding among O on Ru and CO's barrier to burning among O on Rh (with 0.44 of a layer, against the measured 0.5), and the mean absolute error was 0.18 eV (20% of the mean size) in rev-vdW-DF2, 0.33 (37%) in r²SCAN+rVV10, 0.18 (21%) in optB88-vdW and 0.27 (30%) in RPBE. These are too few for a pass.", "A lower arrangement may exist. A fragment that is no step's reactant has seldom had such a start.", "Of 161 random states and tops on covered faces, a search twice as long from another seed found one lower by over 0.1 eV for 29 (18%), by 1.12 eV at most, and only a higher one for 25. It found one for 1 of the 2 that had none.", "In 14 random cases with no spin in the narrower cells, VASP's r²SCAN+rVV10 gave the saddles' heights over their two ends within 0.008 eV of this program's on average (1.0% of their mean size), and 0.04 eV at worst."], "search": "The learned potential PET-MAD relaxed 56 starts, and then 32 changes to the lowest. The starts brought the free molecule down onto the layer or into a hole in it, or took its poses from the clean face, so a lower form may lie behind a barrier. Some were set aside, as one of the slab's atoms left its site (1 start). Another learned potential relaxed the lowest again. DFT relaxed 5 of the proposed structures.", "reaction": "ScCp2Cl(g) → ScCp2Cl*", "its_energy_eV": {"covered": {"rev-vdW-DF2": -1.15, "r²SCAN+rVV10": -1.15, "optB88-vdW": -1.36, "RPBE": 0.15, "range": "1.51 eV, 159% of their mean size (0.21 eV without RPBE)", "signs": "differ, but only by RPBE's"}, "clean": {"rev-vdW-DF2": -1.4, "r²SCAN+rVV10": -1.41, "optB88-vdW": -1.51, "RPBE": -0.16}}, "rise_from_the_clean_face_eV": {"rev-vdW-DF2": 0.25, "r²SCAN+rVV10": 0.26, "optB88-vdW": 0.15, "RPBE": 0.32, "range": "0.17 eV, 69% of their mean size (0.11 eV without RPBE)", "signs": "agree"}, "in_rev-vdW-DF2": {"bonded": "Cl to 1 Sc; Sc to a spectator's H", "bonded_on_the_clean_face": "Cl to 1 Sc", "bonds_to_the_slab_Å": {"Cl22–Sc(s)": [2.61]}, "own_bonds_Å": {"Sc1–C2": 2.48, "Sc1–C4": 2.48, "C2–C4": 1.42, "Sc1–C6": 2.49, "C4–C6": 1.42, "Sc1–C8": 2.48, "C6–C8": 1.41, "Sc1–C10": 2.46, "C2–C10": 1.42, "C8–C10": 1.42, "Sc1–C12": 2.48, "Sc1–C14": 2.48, "C12–C14": 1.41, "Sc1–C16": 2.49, "C14–C16": 1.42, "Sc1–C18": 2.49, "C16–C18": 1.41, "Sc1–C20": 2.47, "C12–C20": 1.42, "C18–C20": 1.42, "Sc1–Cl22": 2.5}, "bader_charge_e": -0.09, "bader_charges_e": {"Sc1": 1.71, "C2": -0.13, "C4": -0.15, "C6": -0.13, "C8": -0.16, "C10": -0.16, "C12": -0.14, "C14": -0.16, "C16": -0.15, "C18": -0.13, "C20": -0.16, "Cl22": -0.71}, "work_function_eV": {"the_layer_alone": 4.1, "with_it": 3.88}, "wavenumbers_cm-1": "26 37 48 49 69 78 83 110 138 163 181 230 237 245 248 304 348 385 600 601 603 604 756 765 772 782 783 792 831 833 834 835 867 874 882 883 1003 1005 1008 1011 1045 1049 1054 1055 1127 1129 1245 1247 1357 1358 1362 1364 1426 1427 1430 1431 3099 3113 3124 3125 3130 3131 3142 3144 3150 3152", "to_the_nearest_spectators_Å": ["Sc1–H(l) 2.23", "H15–H(l) 2.39", "H9–H(l) 2.50"], "structure_Å": "Sc1 0.00 0.00 3.79; C2 1.25 -1.14 5.60; H3 1.32 -0.67 6.58; C4 0.23 -2.04 5.19; H5 -0.63 -2.36 5.78; C6 0.51 -2.44 3.86; H7 -0.09 -3.11 3.25; C8 1.69 -1.78 3.45; H9 2.18 -1.88 2.48; C10 2.15 -0.96 4.52; H11 3.04 -0.34 4.52; C12 0.78 1.91 5.16; H13 1.74 1.83 5.67; C14 0.58 2.41 3.86; H15 1.35 2.80 3.19; C16 -0.81 2.35 3.57; H17 -1.30 2.67 2.65; C18 -1.46 1.80 4.70; H19 -2.53 1.60 4.78; C20 -0.48 1.51 5.68; H21 -0.66 1.09 6.66; Cl22 -2.20 -0.85 2.99; Sc(s) -1.71 -0.66 0.43; H(l) 0.09 0.03 1.56; H(l) 0.51 3.79 1.19; H(l) 3.80 -3.06 0.99"}, "run_times": ["a search for a fragment's layers with the learned potential PET-MAD (160 atoms): 3,886 s on 16 vCPUs (AMD EPYC).", "anneals by molecular dynamics, and relaxations with a learned potential, and not DFT (133 atoms): 41 s on one shared H100.", "relaxations with a learned potential, and not DFT, 2 runs (133 to 155 atoms): 2 s each on one shared H100.", "rev-vdW-DF2 relaxation of a slab in our DFT code, 9 runs (133 to 155 atoms): 80 to 965 s each on 16 vCPUs (AMD EPYC, Intel Xeon).", "rev-vdW-DF2 single point on a slab in our DFT code, with a search for lower electronic states, 4 runs (133 to 155 atoms): 42 to 242 s each on 16 vCPUs (AMD EPYC, Intel Xeon).", "a search for a fragment's poses with the learned potential PET-MAD (134 atoms): 1,449 s on 16 vCPUs (Intel Xeon).", "a search for a fragment's poses among spectators with the learned potential PET-MAD (155 atoms): 817 s on 16 vCPUs (Intel Xeon).", "r²SCAN+rVV10 single point on a slab in our DFT code, with a search for lower electronic states, 2 runs (133 to 155 atoms): 164 to 359 s each on 16 vCPUs (AMD EPYC, Intel Xeon).", "optB88-vdW single point on a slab in our DFT code, with a search for lower electronic states, 2 runs (133 to 155 atoms): 39 to 64 s each on 16 vCPUs (AMD EPYC).", "RPBE single point on a slab in our DFT code, with a search for lower electronic states, 2 runs (133 to 155 atoms): 30 to 57 s each on 16 vCPUs (AMD EPYC, Intel Xeon).", "rev-vdW-DF2 force constants of an adsorbate by finite differences in our DFT code, 4 runs (155 atoms): 768 to 2,064 s each on 16 vCPUs (AMD EPYC, Intel Xeon)."]}